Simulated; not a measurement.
{"formula": "YSc2Cu2", "space_group": "Cmcm", "property": "orbital make-up of the electronic states", "method": {"name": "r²SCAN, with Löwdin's projections of the states", "program": "our DFT code", "known_error": "In our tests on 61 crystals, our DFT code and VASP agreed within 0.05 eV on a centre and 1 point on a share nine times in ten, but another choice of orbitals often changes a share by 10 to 60% of itself, and typically moves a centre by 0.1 eV, or by 0.3 for an early metal's d and 0.7 for a metal's p."}, "notes": ["Our DFT code projects the states on free atoms' orbitals, made orthogonal by Löwdin's method, and our own script averages over energy, so counts and shares are approximate.", "A shell's centre is the mean energy of the middle 80% of its filled states, over all its element's atoms, and its marks are the means around their 10% and 90% points. Its count includes its share of the bonds, so a formally empty shell has one too.", "Energies are from the Fermi level, and states are counted down to −12 eV, or −17 for Y 4d and Sc 3d. A shell may have gaps between its marks, so its centre is a mean and needn't be a level. Weight in a distant band can pull a mark far out, and the centre too.", "Densities of states are of both spins, and are converged to about 5%, except beside narrow peaks and in dips. Those at the Fermi level are averaged over about 0.1 eV, so beside a steep edge they take in its tail.", "The rest of the states lies in shells that aren't named, such as most elements' outer s, or in no orbital, as between the atoms. Most metals' empty p shells aren't projected on, so their neighbours' counts and shares take in part of that weight.", "The d shells of Y and Sc are wide enough to take in part of the neighbours' states, so their weight in the filled states and at the Fermi level can be too high."], "values": {"filled_shells": {"Y 4d": {"electrons_per_atom": 2.3, "centre_eV": -1.8, "lower_mark_eV": -3.9, "upper_mark_eV": -0.3}, "Sc 3d": {"electrons_per_atom": 1.9, "centre_eV": -1.34, "lower_mark_eV": -3.7, "upper_mark_eV": -0.2}, "Cu 3d": {"electrons_per_atom": 9.7, "centre_eV": -3.26, "lower_mark_eV": -3.6, "upper_mark_eV": -2.7}}, "states_at_the_fermi_level_per_eV_per_atom": 0.88, "mean_states_per_eV_per_atom_in_ranges_from_the_fermi_level": {"−1.5 to 0 eV": 0.74, "−0.3 to 0 eV": 0.87, "0 to 0.3 eV": 0.81, "0 to 1.5 eV": 0.94}, "shares_at_the_fermi_level_percent": {"Sc 3d": 52, "Y 4d": 21, "Cu 3d": 5, "the rest": 22}, "states_at_the_fermi_level_per_eV_per_atom_of_its_element": {"Y 4d": 0.93, "Sc 3d": 1.13, "Cu 3d": 0.12}}, "structure": {"cell": {"a": 3.341, "b": 24.744, "c": 4.84}, "sites": [["Y", "4c", 0, 0.1409, 0.25], ["Sc", "4c", 0, 0.7699, 0.25], ["Sc", "4c", 0, 0.9541, 0.25], ["Cu", "4c", 0, 0.3597, 0.25], ["Cu", "4c", 0, 0.5406, 0.25]], "relaxed_in": "r²SCAN", "starting_structure": "a calculated one from the Alexandria database"}, "ground_state": {"method": "r²SCAN", "program": "our DFT code", "energy_above_hull_meV_per_atom": 62, "magnetic_order": "none"}, "notes_on_the_results": {"notes": ["Within 1.5 eV of the Fermi level the density of states, per eV and atom and averaged over about 0.1 eV, is highest (1.45) at +0.70 eV. It stays above half of that from −1.18 to +0.88 eV. Within 1.5 eV of the Fermi level it is lowest (0.38) at the lower end of that range."]}, "run_times": {"this_property": ["Our DFT code, r²SCAN single point with density of states (10 atoms, 968 k-points, 5,600-point k-mesh for the density of states): 85 s on 16 vCPUs (AMD EPYC)."]}}